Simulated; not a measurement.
{"title": "On fluorinated wurtzite ZnO(10-10), with 11.9 F per nm², one Zn atom takes 1 DME", "sort": "ligand addition", "process": "A model of a step in thermal atomic layer etching. Materials and reagents are varied systematically, so this pair needn't be a known or workable etch.", "surface": "fluorinated wurtzite ZnO(10-10), with 11.9 F per nm². The reacting atom is one of the top Zn atoms, chosen for its bonds to F. It starts with 4 F and 1 O as neighbours, of which no F is terminal.", "notation": "Each energy is that of its equation's right side less the left, so it's negative where energy is released. What isn't in square brackets is a gas. DME is 1,2-dimethoxyethane.", "series": [{"series": "On fluorides and fluorinated surfaces, a metal atom takes 1 DME", "what_changes": "the surface", "here": "fluorinated wurtzite ZnO(10-10), with 11.9 F per nm²"}, {"series": "On fluorinated wurtzite ZnO(10-10), with 11.9 F per nm², one Zn atom takes 1 of a neutral base", "what_changes": "the ligand", "here": "DME"}], "method": {"slab": "The slab was cut from the bulk crystal, with 4 bilayers, of which the lowest 2 are held. Some of the top layer's O were each exchanged for two F, at places that were sought with the learned potential PET-MAD and ranked in r²SCAN+rVV10. That layer is an oxyfluoride, with about a quarter of the F below the surface. Its back has the same ending, which is held too. For this record DFT relaxed all but the 72 held atoms of the slab's 144 (Zn₆₄O₄₈F₃₂), in a periodic cell of 12.23 by 12.23 Å at 116° (1.34 nm²) that is 32.5 Å high.", "dft": "Plane-wave PAW DFT in our DFT code, with a cutoff of 570 eV (around which the plane waves fade out), the Γ point alone, Gaussian smearing of 0.02 eV and a dipole correction. Each gas is one molecule in a box, at the same cutoff. Structures were converged on r²SCAN+rVV10's own forces, to 0.03 eV/Å unless a doubt says otherwise, by our optimiser, in which a learned potential only chooses the next point. Each energy is then a single point with a search for lower electronic states, magnetic ones included. The values in HSE06-D3(BJ), rev-vdW-DF2, RPBE and ωB97M-V are such single points on r²SCAN+rVV10's structures, and not those methods' own minima or saddles. RPBE has no dispersion term, so can put a state that dispersion binds, as it does a large adsorbed molecule, far too high.", "search": "Each changed surface was searched with the potential PET-MAD-S 1.6, learned from r²SCAN without spin, with D3(BJ) added, in 192 to 624 relaxations from random starts, short hot dynamics, ligands placed anew and hops of anions. Only forms in which every ligand is whole and bonded to the reacting atom, and no other metal atom has moved by over 1.6 Å, were counted. Those counts include a deeper search, from new starts and with more moves of anions, for the surface without its Zn atom and 2 F. The vacancy was also searched without the limit on moves, which gained 0.1 eV at most. More starts were then made from these states' forms and their relatives' (with other ligands, or more or fewer, on this slab or a like one), and most were first relaxed and ranked with a second learned potential. Such a start led DFT to the given form of [the surface with 1 DME on its Zn atom]. This record's counts and times leave out that ranking, and the starts that weren't kept. Molecules' shapes and spins were searched with the learned potential OrbMol-v2. DFT relaxed the lowest one or few of each, and its own lowest is given. A lower form may exist."}, "known_errors": ["This sort of step hasn't been checked against measurements on surfaces.", "A search with twice the effort and another seed led DFT to a form of one of the changed surfaces over 0.1 eV lower in 11 of 46 repeated cases (by up to 1.33 eV). Those repeats were made without any deeper search. On halides, slabs with 1.5 to 2.1 times the atoms changed 12 cases' energies by 0.076 eV on average (2.1% of their mean size), and by at most 0.22. VASP, on the same structures and where it found the same total moments, changed 26 cases' energies by 0.035 eV on average (1.3% of their mean size), and by at most 0.18. A finer k-mesh changed 24 cases' energies by 0.007 eV on average (0.2% of their mean size), and by at most 0.08.", "With two or more ligands on the atom, one search alone can miss a far lower form. ", "Molecules and crystals passed our check of the changes between like cases, against measured or tabulated enthalpies, which include the vibrations that these energies lack. r²SCAN+rVV10's mean errors, with their shares of the enthalpies' mean size, were 0.17 eV (5%) for 19 sublimations of halides, 0.10 eV (9%) for 13 gaseous dimers and adducts, 0.31 eV (33%) for 9 gas reactions that each exchange two to four F for Cl (half of it from InF₃ alone) and 0.33 eV (35%) for 4 reactions that form gaseous acetylacetonates. In the first two groups its values mostly lie above the enthalpies. On r²SCAN+rVV10's structures the four shares were 4, 8, 50 and 52% in HSE06-D3(BJ); 11, 10, 39 and 46% in rev-vdW-DF2; 43, 42, 41 and 53% in RPBE; 4, 5, 35 and 24% in ωB97M-V.", "Energies are electronic ones, extrapolated to no smearing, with no zero-point, thermal or entropy terms and no spin–orbit coupling. They hold for this slab and coverage, and the slab's size wasn't varied for this case.", "These are differences between minima. No barrier was calculated, nor any decomposition of the ligands, and each gas is the one written molecule, though some would condense or form larger ones."], "values": [{"quantity": "energy to take up the last ligand", "definition": "[the starting surface] + DME → [the surface with 1 DME on its Zn atom]", "eV": {"r²SCAN+rVV10": -1.83, "HSE06-D3(BJ)": -1.39, "rev-vdW-DF2": -1.29, "RPBE": 0.2, "ωB97M-V": -1.79}, "agreement": "The 4 methods with dispersion agree on the sign, and span 0.54 eV, or 30% of r²SCAN+rVV10's value. RPBE, without dispersion, has the opposite sign to r²SCAN+rVV10."}, {"quantity": "energy for the atom to leave with its ligands", "definition": "[the surface with 1 DME on its Zn atom] → [the surface without its Zn atom and 2 F] + ZnF₂(DME)", "eV": {"r²SCAN+rVV10": 3.37, "HSE06-D3(BJ)": 2.95, "rev-vdW-DF2": 2.56, "ωB97M-V": 3.32}}, {"quantity": "energy for the atom to leave as its plain halide", "definition": "[the starting surface] → [the surface without its Zn atom and 2 F] + ZnF₂", "eV": {"r²SCAN+rVV10": 2.76, "HSE06-D3(BJ)": 2.6, "rev-vdW-DF2": 2.21, "RPBE": 1.41, "ωB97M-V": 2.68}, "agreement": "The 4 methods with dispersion agree on the sign, and span 0.55 eV, or 20% of r²SCAN+rVV10's value. RPBE, without dispersion, has the same sign as r²SCAN+rVV10."}, {"quantity": "energy of the whole removal from this site", "definition": "[the starting surface] + DME → [the surface without its Zn atom and 2 F] + ZnF₂(DME)", "eV": {"r²SCAN+rVV10": 1.54, "HSE06-D3(BJ)": 1.57, "rev-vdW-DF2": 1.27, "RPBE": 0.94, "ωB97M-V": 1.52}, "agreement": "The 4 methods with dispersion agree on the sign, and span 0.30 eV, or 19% of r²SCAN+rVV10's value. RPBE, without dispersion, has the same sign as r²SCAN+rVV10."}], "notes": ["With 1 DME, 1 of the surface's own O has changed site. That state's energy includes this, on which the methods can differ much.", "With 1 DME, the Zn atom has moved 4.4 Å from its site, and is already partly removed.", "Around the vacancy, 1 of the surface's own O has changed site. That state's energy includes this, on which the methods can differ much."], "states": {"about": "All of these are r²SCAN+rVV10's, unless a key names another method. An atom's number is its place in the cell, and a bonded neighbour is any atom within about 1.3 times the sum of the covalent radii. A slab's gap and edges are those of the whole thin slab at its k-points, surface states and underside included, so they aren't the material's own. Where a molecule has no bound empty level, its LUMO is a state of its box. The dipole is the whole cell's, and is positive where its positive end is on top. Numbers differ from state to state. Positions are those of the reacting atom, its ligands and their bonded neighbours, or of the atoms around a vacancy, with the vacuum along +z.", "each": [{"state": "the starting surface", "formula": "Zn₆₄O₄₈F₃₂", "bonded_neighbours_Å": {"Zn131": "F139 1.92, F144 1.94, F122 2.08, F107 2.23, O117 2.01"}, "bonds_that_tie_it_to_the_surface_Å": {"Zn131": [1.92, 1.94, 2.01, 2.08, 2.23]}, "bader_charges_e": {"Zn131": 1.46}, "gap_eV": {"r²SCAN+rVV10": 1.79, "HSE06-D3(BJ)": 3.08}, "band_edges_from_the_vacuum_eV": {"r²SCAN+rVV10": {"highest_filled": -7.93, "lowest_empty": -6.14}, "HSE06-D3(BJ)": {"highest_filled": -8.88, "lowest_empty": -5.8}}, "dipole_e_Å": -0.04, "positions_Å": "F107 -1.09 4.79 15.83; O117 0.61 7.13 16.27; F122 1.87 4.48 16.88; Zn131 0.19 5.58 17.47; F139 -0.90 4.21 18.26; F144 0.99 6.71 18.82"}, {"state": "the surface with 1 DME on its Zn atom", "formula": "Zn₆₄C₄H₁₀O₅₀F₃₂", "other_starts_relaxed_by_dft_lie_higher_by_eV": [0.46, 0.54, 0.54, 0.82], "bonded_neighbours_Å": {"Zn131": "F139 1.95, F141 2.05, O127 1.98, O145 2.03, O149 2.08"}, "bonds_that_tie_it_to_the_surface_Å": {"Zn131": [1.95, 1.98, 2.05]}, "ligands'_bonds_to_metal_atoms_Å": ["DME: O145–Zn131 2.03, O149–Zn131 2.08"], "rise_from_its_starting_place_Å": 1.48, "bader_charges_e": {"Zn131": 1.42, "O145": -1.14, "O149": -1.13, "sum over the ligands": 0.17}, "gap_eV": {"r²SCAN+rVV10": 1.83, "HSE06-D3(BJ)": 3.12}, "band_edges_from_the_vacuum_eV": {"r²SCAN+rVV10": {"highest_filled": -5.88, "lowest_empty": -4.06}, "HSE06-D3(BJ)": {"highest_filled": -6.78, "lowest_empty": -3.66}}, "dipole_e_Å": 1.52, "positions_Å": "O127 -4.14 4.41 17.22; Zn131 -3.51 3.67 18.95; F139 -1.64 4.02 18.53; F141 -2.94 1.72 18.72; O145 -4.90 2.96 20.26; C146 -5.60 1.70 20.24; C147 -5.33 3.83 21.31; C148 -4.83 5.22 21.00; O149 -3.50 5.09 20.48; C150 -2.81 6.34 20.34; H151 -5.12 1.08 19.50; H152 -6.65 1.87 20.00; H153 -5.50 1.23 21.22; H154 -4.91 3.45 22.25; H155 -6.42 3.83 21.36; H156 -4.81 5.83 21.91; H157 -5.46 5.72 20.26; H158 -2.58 6.72 21.34; H159 -3.43 7.06 19.80; H160 -1.90 6.13 19.79"}, {"state": "DME", "formula": "C₄H₁₀O₂", "bader_charges_e": {"O5": -1.12}}, {"state": "the surface without its Zn atom and 2 F", "formula": "Zn₆₃O₄₈F₃₀", "other_starts_relaxed_by_dft_lie_higher_by_eV": [0.12, 0.54, 0.57], "bonded_neighbours_Å": {"F141": "Zn113 2.04, Zn101 2.05, Zn132 2.16", "F122": "Zn110 1.92, Zn115 1.98", "Zn113": "O126 1.84, O97 1.94, F124 1.99, F141 2.04", "Zn112": "O127 1.84, O95 1.94, F124 1.99, F106 2.04", "Zn101": "O99 1.93, O79 1.94, O76 1.96, F141 2.05", "Zn135": "O128 1.86, O120 1.96, F139 1.93, F106 2.23", "Zn91": "O78 1.94, O96 1.94, O76 1.95, F106 2.04", "O117": "Zn90 1.93, Zn109 1.94, Zn132 1.97, Zn130 2.05"}, "gap_eV": {"r²SCAN+rVV10": 1.8, "HSE06-D3(BJ)": 3.09}, "dipole_e_Å": 0.03, "positions_Å": "Zn91 -0.54 4.08 14.19; Zn101 1.22 6.85 14.25; Zn112 -2.98 5.39 16.13; Zn113 -1.09 8.41 16.19; O117 2.30 10.07 16.04; F122 2.46 4.15 17.10; Zn135 -1.55 2.36 17.23; F141 0.70 7.43 16.14"}, {"state": "ZnF₂(DME)", "formula": "ZnC₄H₁₀O₂F₂", "other_starts_relaxed_by_dft_lie_higher_by_eV": [0.06], "bonded_neighbours_Å": {"Zn1": "F3 1.77, F2 1.78, O8 2.19, O4 2.20"}, "bader_charges_e": {"Zn1": 1.39, "F2": -0.75, "F3": -0.75, "O4": -1.12, "O8": -1.12}, "homo_lumo_gap_eV": {"r²SCAN+rVV10": 6.3, "HSE06-D3(BJ)": 7.38}, "positions_Å": "Zn1 9.54 9.83 9.12; F2 9.18 9.32 10.78; F3 10.15 10.97 7.89; O4 10.18 7.81 8.52; C5 10.90 7.13 9.54; C6 8.98 7.12 8.16; C7 8.23 8.00 7.19; O8 7.84 9.17 7.91; C9 7.32 10.19 7.04; H10 11.81 7.70 9.72; H11 10.31 7.09 10.46; H12 11.16 6.12 9.20; H13 8.38 6.94 9.05; H14 9.23 6.16 7.68; H15 8.88 8.28 6.35; H16 7.34 7.48 6.81; H17 8.09 10.53 6.35; H18 7.00 11.01 7.67; H19 6.46 9.79 6.49"}, {"state": "ZnF₂", "formula": "ZnF₂", "bonded_neighbours_Å": {"Zn1": "F3 1.71, F2 1.71"}, "bader_charges_e": {"Zn1": 1.36, "F3": -0.68}}]}, "run_times": ["r²SCAN+rVV10 relaxation in our DFT code, with the learned potential PET-MAD choosing the steps, 13 runs (141 to 160 atoms): 41 to 234 s each on 16 vCPUs (AMD EPYC, AMD EPYC 9755, Intel Xeon, Intel Xeon 6975P-C).", "r²SCAN+rVV10 single point in our DFT code, with a search for lower electronic states, 13 runs (141 to 160 atoms): 67 to 453 s each on 16 vCPUs (AMD EPYC, AMD EPYC 9755, Intel Xeon, Intel Xeon 6975P-C).", "search for low forms with the learned potential PET-MAD and D3(BJ), 6 runs (141 to 160 atoms): 1,635 to 4,819 s each on 16 vCPUs (AMD EPYC).", "search for low forms with the learned potential PET-MAD and D3(BJ) (144 atoms): 1,918 s on 32 vCPUs (AMD EPYC).", "rev-vdW-DF2 single point in our DFT code, with a search for lower electronic states, 4 runs (141 to 160 atoms): 48 to 204 s each on 16 vCPUs (AMD EPYC, AMD EPYC 9755, Intel Xeon 6975P-C).", "RPBE single point in our DFT code, with a search for lower electronic states, 4 runs (141 to 160 atoms): 33 to 202 s each on 16 vCPUs (AMD EPYC, AMD EPYC 9755, AMD EPYC 9R45).", "HSE06-D3(BJ) single point in our DFT code, with a search for lower electronic states (144 atoms): 15 s on one H200.", "ωB97M-V single point in our DFT code, with a search for lower electronic states (144 atoms): 29 s on one H200.", "HSE06-D3(BJ) single point in our DFT code, with a search for lower electronic states (160 atoms): 19 s on one H100.", "ωB97M-V single point in our DFT code, with a search for lower electronic states (160 atoms): 41 s on one H100.", "search for a molecule's low forms with the learned potential OrbMol-v2, 3 runs (3 to 19 atoms): 10 to 57 s each on 8 vCPUs (AMD EPYC, Intel Xeon).", "r²SCAN+rVV10 relaxation of a molecule in our DFT code, with the learned potential OrbMol-v2 choosing the steps, 4 runs (3 to 19 atoms): 16 to 82 s each on 16 vCPUs (AMD EPYC, Intel Xeon).", "r²SCAN+rVV10 single point of a molecule in our DFT code, with a search for lower electronic states, 2 runs (3 to 16 atoms): 30 to 47 s each on 8 vCPUs (AMD EPYC).", "rev-vdW-DF2 single point of a molecule in our DFT code, with a search for lower electronic states, 2 runs (3 to 16 atoms): 16 to 30 s each on 8 vCPUs (AMD EPYC).", "RPBE single point of a molecule in our DFT code, with a search for lower electronic states, 2 runs (3 to 16 atoms): 10 to 15 s each on 8 vCPUs (AMD EPYC).", "HSE06-D3(BJ) single point of a molecule in our DFT code, with a search for lower electronic states (16 atoms): 13 s on one H200.", "ωB97M-V single point of a molecule in our DFT code, with a search for lower electronic states (16 atoms): 20 s on one H200.", "HSE06-D3(BJ) single point in our DFT code, with a search for lower electronic states, 2 runs (141 atoms): 345 to 509 s each on 16 vCPUs (AMD EPYC, Intel Xeon).", "ωB97M-V single point in our DFT code, with a search for lower electronic states, 2 runs (141 atoms): 937 to 1,202 s each on 16 vCPUs (AMD EPYC).", "r²SCAN+rVV10 single point of a molecule in our DFT code, with a search for lower electronic states, 2 runs (19 atoms): 32 to 33 s each on 16 vCPUs (AMD EPYC).", "rev-vdW-DF2 single point of a molecule in our DFT code, with a search for lower electronic states (19 atoms): 42 s on 16 vCPUs (Intel Xeon).", "RPBE single point of a molecule in our DFT code, with a search for lower electronic states (19 atoms): 33 s on 16 vCPUs (Intel Xeon).", "HSE06-D3(BJ) single point of a molecule in our DFT code, with a search for lower electronic states (19 atoms): 60 s on 16 vCPUs (Intel Xeon 6975P-C).", "ωB97M-V single point of a molecule in our DFT code, with a search for lower electronic states (19 atoms): 165 s on 16 vCPUs (Intel Xeon 6975P-C).", "HSE06-D3(BJ) single point of a molecule in our DFT code, with a search for lower electronic states (3 atoms): 22 s on 8 vCPUs (AMD EPYC).", "ωB97M-V single point of a molecule in our DFT code, with a search for lower electronic states (3 atoms): 60 s on 8 vCPUs (AMD EPYC)."]}